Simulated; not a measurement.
{"subject": "A step of wet etching: the Zr–N bond of ZrF₃–NHZr(OH)₃, attacked in water by HF, with 3 further water molecules", "context": "The cluster is a free molecule that stands for one site of the oxidised surface of a nitride of Zr, with no lattice to hold it. A metal starts with at most four neighbours here, fewer than it has in many solids, and so may react far more easily than its film. Its levels include its uptake of water, which is taken to be fast, so they aren't like for like with a nonmetal's. It can take up only the case's own few waters, which it shares with any second metal, so it may still have too few. The etchant is met in dilute HF. Clusters and etchants are crossed systematically, so this needn't be a workable etch, and one step's rate isn't a film's etch rate.", "cluster_smiles": "[OH][Zr]([OH])([OH])[NH:2][Zr:1]([F])([F])[F]", "etchant_smiles": "[FH:3]", "numbered_atoms": "1 is the centre, 2 leaves it, and 3 or an atom like it attacks. Protons on N, O, S and halogens are free to move, so the names are of the starting forms.", "total_charge": 0, "method": {"search": "A learned potential (OrbMol-v2), with a correction for the solvent that we fitted to DFT, searched at random for the complexes, intermediates and saddles, with protons passing directly or by way of the other molecules. It kept only paths on which the named etchant breaks the named bond, though a water may bind the centre too, and which leave the cluster's other bonds whole. So an attack by another of the molecules, on another bond or on a capping group may be faster. It also left out structures with a further bridge to a metal, which can be much lower. Most of that search ran on a quicker network that we taught to copy the potential, which then refined the lowest. A second search tried more of the waters on each metal, and other ways of sharing them and their protons, at the minima and saddles of the likelier paths, and a third did so again at those that then seemed to decide the barrier. DFT converged those that seemed clearly lower, and ωB97M-V chose among them. B3LYP-D4 binds each of a metal's ligands about 10 kJ/mol more weakly than ωB97M-V. That, and its liking for H₃O⁺, were then allowed for in choosing those forms, the paths and the side wells. All structures are closed shells, so no path by way of radicals, or of the solid's own electrons and holes, was searched.", "structures_and_vibrations": "B3LYP-D4 in PySCF, in a C-PCM continuum of water with SMD's radii (but at least 2 Å for metals), then converged the lowest candidates, followed each saddle downhill to both its ends by relaxations in short steps, and gave the vibrations, by differences of its forces. Its basis is def2-SVP on H to F, and def2-TZVP on heavier atoms without the main groups' f functions, with diffuse functions on N, chalcogens and halogens. Every structure, vibration and energy here is from DFT or beyond. ", "energies": "Final energies are single points by PySCF, in the def2-TZVPD basis with density fitting, in SMD's continuum of water at 25 °C, with SMD18's radii for Br and I and at least 2 Å for each metal. Elements past Kr have def2's scalar-relativistic core potentials, and there is no other relativity, no spin–orbit coupling and no counterpoise correction. The second continuum is C-PCM, with 1.2 times the van der Waals radii (1.32 Å for H, and at least 2.4 Å for metals) and no surface tensions. The values in a vacuum are on the same structures. There most ions with two or more negative charges don't bind their last electrons, which only the basis holds in. CCSD(T) is a composite estimate of its basis limit in a vacuum, with ωB97M-V's solvation energy added: Hartree–Fock in quadruple zeta, MP2's correlation extrapolated from triple and quadruple zeta (both by PySCF), and Psi4's DLPNO-CCSD(T) less its local MP2 in triple zeta, with its normal cut-offs, but for a tight one on pairs and looser ones on triples. The bases are jun-cc-pV(n+d)Z for H, B to F and Al to Cl, cc-pwCVnZ for the d block, and aug-cc-pwCVnZ less its highest diffuse shell for the heavier p block, with core potentials from Cu on. The d block's outer cores and the heavier p block's d shells are correlated, and other cores are frozen. On 14 small reactions of ours, the local approximation was 0.014 eV (0.6% of their mean size) from canonical CCSD(T) on average, and at most 0.04 eV (3%), and bound every complex a little too weakly.", "charges_and_bond_orders": "Charges, Wiberg's bond orders (both in intrinsic atomic orbitals) and frontier levels are ωB97M-V's in SMD. Atoms are numbered by their lines in that point's own structure, and angles are in degrees.", "free_energies": "A free energy adds to each method's energy the zero-point and thermal terms of a rigid rotor and harmonic oscillator, with Grimme's free-rotor entropy for soft modes, at 1 mol/L. Each state is the lowest arrangement that was found for it, with no symmetry number or entropy of conformers, so values are for one bond. Changes of conformer and of hydrogen bonds, the moves of protons away from an intermediate's centre or within the reactants' and products' complexes, and a metal's uptake of water are all taken to be fast.", "barriers_and_rates": "The barrier is the largest rise in free energy along the path, from the separate reactants, their complex, or any intermediate that is reached before that rise's top. B3LYP-D4, with estimated thermal terms, judges which minima off the path are so reached. But where such a minimum seemed deep enough to raise the barrier, and its way in lay within about 30 kJ/mol of that top, ωB97M-V at 25 °C settles it for all methods. Every method's barrier is along the path that is lowest by ωB97M-V, which needn't be its own lowest. Rates are Eyring's, with no tunnelling or recrossing. The continuum is that of pure water at 25 °C at every temperature, which is a rough stand-in for a hot or concentrated bath, and its own entropy is counted in the energy. Bringing molecules together costs a gas's entropy here, so a barrier from the separate reactants probably grows too fast with temperature, by roughly 15 kJ/mol in 100 K, and these rates give no reliable activation energy."}, "known_errors": "These calculations missed their check against measurements, in every method. On 31 measured rates of molecules in water, ωB97M-V's barriers are 13 kJ/mol (17%) off on average, which is over a hundredfold in rate. It orders 49 of 53 clearly different pairs of molecules' rates rightly, but its differences are about as far off as the measured ones are large. Against 19 etch rates of Si, Ge and their compounds, each taken as one site's barrier, it's 27 kJ/mol (30%) off, and orders only 16 of 21 clear pairs rightly, so it doesn't predict selectivities. Its 22 activation energies are 30 kJ/mol (51%) too low on average. No molecule tested an oxidation, fluoride's attack on Si, or any bond of Si or Ge but Si–O, and nothing tested HfO₂, ZrO₂, a low-k film or any III–V compound but AlN. For metals, ωB97M-V's barriers are 15 kJ/mol (29%) too low on average for eight exchanges on dissolved Al and Ga. Against nine etch rates of metals' oxides they are 44 (54%) too low, and order only 8 of 14 clear pairs rightly. In our own tests, three new searches in place of the one, with an earlier and less thorough way of following them up, moved 102 barriers by 4 kJ/mol (6%) on average, 13 of them by over 10, and by at most 26. Converging and vibrating the structures again in a triple-zeta basis on every atom moved 21 smaller cases' barriers by 1.2 kJ/mol (1.4%) on average, and by at most 4. The forces leave out the grid's response. Adding it, on a finer grid, moved 34 structures' free energies by 0.3 kJ/mol on average (0.4% of a typical barrier), and by at most 3.", "separate_reactants": {"about": "The zero of every level is the cluster alone at 1 mol/L, and the etchant together with its waters at 1 mol/L, each in the continuum. Its metal has taken up no more water there, so the other levels include any that it then binds.", "cluster": {"centre": "Zr6", "centre's_charge": 1.94, "centre's_neighbours": [{"atoms": "Zr6–N5", "group": "NH(Zr), which leaves", "length_ang": 2.007, "bond_order": 1.05, "charge": -1.04, "hydrogen_bonds_accepted": 0}, {"atoms": "Zr6–F7", "group": "F", "length_ang": 1.962, "bond_order": 0.72, "charge": -0.56, "hydrogen_bonds_accepted": 0, "angle_from_the_leaving_atom": 108}, {"atoms": "Zr6–F8", "group": "F", "length_ang": 1.952, "bond_order": 0.76, "charge": -0.55, "hydrogen_bonds_accepted": 0, "angle_from_the_leaving_atom": 108}, {"atoms": "Zr6–F9", "group": "F", "length_ang": 1.961, "bond_order": 0.72, "charge": -0.56, "hydrogen_bonds_accepted": 0, "angle_from_the_leaving_atom": 107}], "highest_filled_eV": -9.809, "lowest_empty_eV": 0.483}, "etchant_with_its_waters": {"molecules": "HF + 3 H₂O", "highest_filled_eV": -11.694}}, "mechanism": "binding first: the metal takes a new group, beside its waters or in place of one, and the bond breaks afterwards", "lowest_path_found": [{"point": "the reactants' complex", "molecules": "Zr₂H₁₁NO₆F₃⁺ + F⁻", "free_energy_at_25_C_kJ_per_mol": {"ωB97M-V": -152.6, "PBE0-D3(BJ)": -133.4, "r²SCAN-D4": -150.1, "LC-ωPBE-D3(BJ)": -158.0, "ωB97M-V in C-PCM": -175.2}, "energy_without_thermal_terms_by_ωB97M-V_kJ_per_mol": -234.3, "centre": "Zr6", "centre's_charge": 1.89, "centre's_neighbours": [{"atoms": "Zr6–N5", "group": "NH₂(Zr), which leaves", "length_ang": 2.294, "bond_order": 0.45, "charge": -0.98, "hydrogen_bonds_accepted": 0}, {"atoms": "Zr6–F7", "group": "F", "length_ang": 1.978, "bond_order": 0.71, "charge": -0.56, "hydrogen_bonds_accepted": 0, "angle_from_the_leaving_atom": 88}, {"atoms": "Zr6–F8", "group": "F", "length_ang": 1.982, "bond_order": 0.7, "charge": -0.56, "hydrogen_bonds_accepted": 0, "angle_from_the_leaving_atom": 158}, {"atoms": "Zr6–F9", "group": "F", "length_ang": 1.967, "bond_order": 0.73, "charge": -0.55, "hydrogen_bonds_accepted": 0, "angle_from_the_leaving_atom": 99}, {"atoms": "Zr6–O11", "group": "OH₂", "length_ang": 2.216, "bond_order": 0.4, "charge": -0.75, "hydrogen_bonds_accepted": 0, "angle_from_the_leaving_atom": 86}, {"atoms": "Zr6–O12", "group": "OH₂", "length_ang": 2.236, "bond_order": 0.38, "charge": -0.72, "hydrogen_bonds_accepted": 0, "angle_from_the_leaving_atom": 78}]}, {"point": "saddle 1", "what": "Between the two ends of its descents, Zr6–F10 forms.", "unstable_mode_per_cm": "108i", "that_mode_mostly_changes": ["Zr6–F10"], "free_energy_at_25_C_kJ_per_mol": {"ωB97M-V": -134.8, "PBE0-D3(BJ)": -106.2, "r²SCAN-D4": -126.9, "LC-ωPBE-D3(BJ)": -135.4, "ωB97M-V in C-PCM": -161.1}, "energy_without_thermal_terms_by_ωB97M-V_kJ_per_mol": -209.0, "centre": "Zr6", "centre's_charge": 1.87, "centre's_neighbours": [{"atoms": "Zr6–N5", "group": "NH₂(Zr), which leaves", "length_ang": 2.295, "bond_order": 0.44, "charge": -0.97, "hydrogen_bonds_accepted": 0}, {"atoms": "Zr6–F7", "group": "F", "length_ang": 1.994, "bond_order": 0.65, "charge": -0.58, "hydrogen_bonds_accepted": 0, "angle_from_the_leaving_atom": 83}, {"atoms": "Zr6–F8", "group": "F", "length_ang": 2.008, "bond_order": 0.62, "charge": -0.59, "hydrogen_bonds_accepted": 1, "angle_from_the_leaving_atom": 83}, {"atoms": "Zr6–F9", "group": "F", "length_ang": 1.996, "bond_order": 0.67, "charge": -0.58, "hydrogen_bonds_accepted": 0, "angle_from_the_leaving_atom": 158}, {"atoms": "Zr6–F10", "group": "F", "length_ang": 3.191, "bond_order": 0.06, "charge": -0.69, "hydrogen_bonds_accepted": 2, "angle_from_the_leaving_atom": 89}, {"atoms": "Zr6–O12", "group": "OH", "length_ang": 1.955, "bond_order": 0.97, "charge": -0.81, "hydrogen_bonds_accepted": 0, "angle_from_the_leaving_atom": 99}]}, {"point": "intermediate 1", "what": "an intermediate with the bond whole, and a new group other than water on the metal", "molecules": "Zr₂H₁₁NO₆F₄", "free_energy_at_25_C_kJ_per_mol": {"ωB97M-V": -215.3, "PBE0-D3(BJ)": -180.7, "r²SCAN-D4": -203.2, "LC-ωPBE-D3(BJ)": -214.8, "ωB97M-V in C-PCM": -257.4}, "energy_without_thermal_terms_by_ωB97M-V_kJ_per_mol": -292.0, "centre": "Zr6", "centre's_charge": 1.89, "centre's_neighbours": [{"atoms": "Zr6–N5", "group": "NH₂(Zr), which leaves", "length_ang": 2.29, "bond_order": 0.44, "charge": -0.99, "hydrogen_bonds_accepted": 0}, {"atoms": "Zr6–F7", "group": "F", "length_ang": 2.001, "bond_order": 0.67, "charge": -0.58, "hydrogen_bonds_accepted": 0, "angle_from_the_leaving_atom": 173}, {"atoms": "Zr6–F8", "group": "F", "length_ang": 2.042, "bond_order": 0.55, "charge": -0.59, "hydrogen_bonds_accepted": 1, "angle_from_the_leaving_atom": 81}, {"atoms": "Zr6–F9", "group": "F", "length_ang": 1.987, "bond_order": 0.67, "charge": -0.59, "hydrogen_bonds_accepted": 0, "angle_from_the_leaving_atom": 85}, {"atoms": "Zr6–F10", "group": "F", "length_ang": 1.979, "bond_order": 0.71, "charge": -0.57, "hydrogen_bonds_accepted": 0, "angle_from_the_leaving_atom": 91}, {"atoms": "Zr6–O12", "group": "OH₂", "length_ang": 2.26, "bond_order": 0.35, "charge": -0.74, "hydrogen_bonds_accepted": 0, "angle_from_the_leaving_atom": 93}]}, {"point": "saddle 2", "what": "Between the two ends of its descents, Zr6–N5 breaks.", "unstable_mode_per_cm": "61i", "that_mode_mostly_changes": ["N5–Zr6"], "free_energy_at_25_C_kJ_per_mol": {"ωB97M-V": -154.4, "PBE0-D3(BJ)": -125.3, "r²SCAN-D4": -146.5, "LC-ωPBE-D3(BJ)": -150.5, "ωB97M-V in C-PCM": -188.0}, "energy_without_thermal_terms_by_ωB97M-V_kJ_per_mol": -227.4, "centre": "Zr6", "centre's_charge": 1.94, "centre's_neighbours": [{"atoms": "Zr6–N5", "group": "NH₂(Zr), which leaves", "length_ang": 3.465, "bond_order": 0.05, "charge": -0.95, "hydrogen_bonds_accepted": 0}, {"atoms": "Zr6–F7", "group": "F", "length_ang": 1.957, "bond_order": 0.74, "charge": -0.55, "hydrogen_bonds_accepted": 0, "angle_from_the_leaving_atom": 173}, {"atoms": "Zr6–F8", "group": "F", "length_ang": 1.994, "bond_order": 0.66, "charge": -0.6, "hydrogen_bonds_accepted": 0, "angle_from_the_leaving_atom": 89}, {"atoms": "Zr6–F9", "group": "F", "length_ang": 1.987, "bond_order": 0.66, "charge": -0.59, "hydrogen_bonds_accepted": 0, "angle_from_the_leaving_atom": 62}, {"atoms": "Zr6–F10", "group": "F", "length_ang": 2.04, "bond_order": 0.56, "charge": -0.58, "hydrogen_bonds_accepted": 1, "angle_from_the_leaving_atom": 80}, {"atoms": "Zr6–O12", "group": "OH", "length_ang": 2.043, "bond_order": 0.7, "charge": -0.84, "hydrogen_bonds_accepted": 1, "angle_from_the_leaving_atom": 74}]}, {"point": "the products' complex", "molecules": "ZrH₄O₂F₄ + ZrH₇NO₄", "free_energy_at_25_C_kJ_per_mol": {"ωB97M-V": -252.3, "PBE0-D3(BJ)": -229.0, "r²SCAN-D4": -249.2, "LC-ωPBE-D3(BJ)": -256.4, "ωB97M-V in C-PCM": -289.3}, "energy_without_thermal_terms_by_ωB97M-V_kJ_per_mol": -328.2, "centre": "Zr6", "centre's_charge": 1.9, "centre's_neighbours": [{"atoms": "Zr6–N5", "group": "NH₃(Zr), which leaves", "length_ang": 6.29, "bond_order": 0, "charge": -0.81, "hydrogen_bonds_accepted": 0}, {"atoms": "Zr6–F7", "group": "F", "length_ang": 1.979, "bond_order": 0.7, "charge": -0.57, "hydrogen_bonds_accepted": 0}, {"atoms": "Zr6–F8", "group": "F", "length_ang": 2.018, "bond_order": 0.6, "charge": -0.58, "hydrogen_bonds_accepted": 1}, {"atoms": "Zr6–F9", "group": "F", "length_ang": 1.978, "bond_order": 0.7, "charge": -0.57, "hydrogen_bonds_accepted": 0}, {"atoms": "Zr6–F10", "group": "F", "length_ang": 1.994, "bond_order": 0.66, "charge": -0.6, "hydrogen_bonds_accepted": 0}, {"atoms": "Zr6–O12", "group": "OH₂", "length_ang": 2.207, "bond_order": 0.41, "charge": -0.73, "hydrogen_bonds_accepted": 0}, {"atoms": "Zr6–O13", "group": "OH₂", "length_ang": 2.248, "bond_order": 0.36, "charge": -0.73, "hydrogen_bonds_accepted": 0}]}], "barrier": {"at_25_C_kJ_per_mol": {"ωB97M-V": 60.8, "PBE0-D3(BJ)": 55.3, "r²SCAN-D4": 56.7, "LC-ωPBE-D3(BJ)": 64.2, "ωB97M-V in C-PCM": 69.4}, "range_over_the_methods_kJ_per_mol": 14.1, "that_range_as_percent_of_ωB97M-V's_barrier": 23, "by_ωB97M-V_it_runs": "from intermediate 1 to saddle 2", "its_parts_by_ωB97M-V_kJ_per_mol": {"energy_in_a_vacuum": 65.0, "the_continuum": -0.4, "zero_point_energy": -4.6, "thermal_enthalpy": -0.7, "minus_T_times_entropy": 1.5}, "the_same_rise_by_the_structures'_B3LYP-D4_kJ_per_mol": 56.7}, "rates": [{"celsius": 25, "barrier_by_ωB97M-V_kJ_per_mol": 60.8, "log10_of_the_rate_per_second_with_1_mol_per_L_of_etchant": {"ωB97M-V": 2.1, "PBE0-D3(BJ)": 3.1, "r²SCAN-D4": 2.9, "LC-ωPBE-D3(BJ)": 1.5, "ωB97M-V in C-PCM": 0.6}}, {"celsius": 80, "barrier_by_ωB97M-V_kJ_per_mol": 61.0, "log10_of_the_rate_per_second_with_1_mol_per_L_of_etchant": {"ωB97M-V": 3.8, "PBE0-D3(BJ)": 4.7, "r²SCAN-D4": 4.5, "LC-ωPBE-D3(BJ)": 3.3, "ωB97M-V in C-PCM": 2.6}}], "net_reaction": {"about": "That bond's reaction with the neutral reagent, between separate molecules in the continuum with no explicit water, each at 1 mol/L but for water, which is pure. The form of [NH2][Zr]([OH])([OH])[OH] that is used has NH₃(Zr) and O(Zr) in place of the named form's NH₂(Zr) and OH(Zr), since none was found that is clearly lower by ωB97M-V. Against eight measured equilibria, ωB97M-V's net reactions are 28 kJ/mol (109%) too favourable for the four in which HF replaces a borate's OH, and 6 (47%) off on average for the rest. Against the NBS tables (Wagman et al., J. Phys. Chem. Ref. Data 11, Suppl. 2, 1982), ωB97M-V in SMD hydrates a lone HF 14 kJ/mol (43%) too weakly, and a water 4 kJ/mol (16%) too strongly, which by itself makes the side with HF too high.", "smiles": "F + [OH][Zr]([OH])([OH])[NH][Zr]([F])([F])[F] >> [F][Zr]([F])([F])[F] + [NH2][Zr]([OH])([OH])[OH]", "free_energy_at_25_C_kJ_per_mol": {"ωB97M-V": -104.8, "PBE0-D3(BJ)": -102.2, "r²SCAN-D4": -111.2, "LC-ωPBE-D3(BJ)": -112.2, "CCSD(T)": -118.6, "ωB97M-V in C-PCM": -80.8}, "energy_without_thermal_terms_by_ωB97M-V_kJ_per_mol": -111.4}, "starts_in_the_search": 11506, "series": ["MF₃–NHM(OH)₃, in which what changes is the element M", "ZrF₃–NHZr(OH)₃ with each etchant"], "structures_ang": {"the separate cluster": ["O 0.910 1.630 2.292", "Zr 0.044 0.120 1.326", "O 1.282 -1.317 0.774", "O -1.541 -0.437 2.387", "N -0.583 0.780 -0.550", "Zr -0.047 -0.054 -2.295", "F 1.909 0.024 -2.418", "F -0.896 0.964 -3.727", "F -0.626 -1.928 -2.252", "H 1.824 1.933 2.192", "H 1.152 -2.274 0.700", "H -2.240 -1.053 2.127", "H -1.188 1.612 -0.557"], "the reactants' complex": ["O 1.638 2.963 -0.983", "Zr 0.624 1.530 -0.088", "O -0.934 1.670 1.157", "O 1.922 0.998 1.406", "N 0.940 -0.552 -0.809", "Zr -0.145 -2.286 0.230", "F 1.396 -3.431 -0.248", "F -0.783 -3.416 1.727", "F -1.226 -2.917 -1.286", "F -2.807 0.081 -1.538", "O -1.824 -0.867 0.508", "O 0.921 -1.317 1.941", "O -0.874 1.576 -1.749", "H 1.419 3.896 -1.119", "H -1.623 2.350 1.145", "H 2.885 0.978 1.302", "H 1.943 -0.764 -0.778", "H -0.572 1.616 -2.669", "H -2.292 -0.531 -0.356", "H -1.617 -0.031 0.992", "H 1.387 -0.418 1.863", "H 0.657 -1.457 2.863", "H -1.707 0.955 -1.712", "H 0.673 -0.625 -1.798"], "saddle 1": ["O -1.356 1.299 0.173", "Zr 0.770 1.110 -0.636", "O 1.092 0.377 1.495", "O 0.211 2.133 -2.213", "N 0.077 -0.939 -1.144", "Zr -1.002 -2.313 0.344", "F -2.594 -1.257 -0.227", "F 0.794 -2.357 1.241", "F -1.904 -2.877 2.033", "F -1.222 0.151 2.359", "O 1.008 3.043 0.573", "O -1.012 -3.951 -0.724", "O 2.661 0.767 -1.009", "H -1.424 0.885 1.110", "H 1.425 -0.542 1.499", "H -0.527 2.681 -2.514", "H -0.550 -0.863 -1.954", "H -1.702 -4.280 -1.320", "H 3.455 0.321 -0.687", "H 1.131 3.882 0.098", "H 0.199 0.304 1.992", "H -2.028 0.823 -0.346", "H 1.604 3.064 1.340", "H 0.894 -1.460 -1.482"], "intermediate 1": ["O -0.299 2.046 2.556", "Zr -0.015 1.267 0.735", "O -0.600 -0.731 1.727", "O 1.926 0.614 0.862", "N -0.700 -0.033 -0.987", "Zr 0.347 -1.925 -1.740", "F 1.279 -3.645 -2.163", "F -0.476 -2.688 -0.034", "F 1.273 -0.714 -3.016", "F -1.190 -2.363 -2.907", "O -2.326 1.706 0.653", "O 2.160 -1.574 -0.437", "O 0.381 2.855 -0.380", "H -1.019 1.947 3.193", "H -0.271 -0.928 2.618", "H 2.662 1.214 0.670", "H -1.662 -0.334 -0.795", "H 2.135 -0.711 0.112", "H -2.800 1.775 -0.191", "H -2.655 2.432 1.208", "H -0.554 -1.565 1.200", "H 2.432 -2.286 0.162", "H 0.748 3.044 -1.254", "H -0.776 0.596 -1.794"], "saddle 2": ["O 1.116 -1.222 -0.242", "Zr 1.044 0.807 0.695", "O -0.743 -0.236 1.744", "O 0.999 2.075 2.243", "N -0.349 1.606 -0.607", "Zr -2.447 -0.829 -1.901", "F -3.765 -2.178 -2.424", "F -2.341 0.078 -3.673", "F -3.276 0.813 -1.148", "F -2.269 -1.502 0.016", "O 2.272 -0.527 2.232", "O -0.545 -1.525 -2.161", "O 2.649 1.384 -0.325", "H 1.140 -2.028 0.296", "H -1.363 -0.738 1.158", "H 1.314 1.932 3.146", "H -1.348 1.724 -0.432", "H -0.085 -1.364 -2.999", "H 2.816 -0.054 2.884", "H 2.827 -1.249 1.894", "H -1.288 0.294 2.346", "H 0.461 -1.384 -1.012", "H 3.305 2.086 -0.226", "H -0.126 2.037 -1.505"], "the products' complex": ["O 1.704 -0.488 -1.211", "Zr 1.552 0.765 0.317", "O 3.212 1.466 1.168", "O -0.284 1.594 0.531", "N 1.940 2.478 -1.320", "Zr -2.306 -2.052 -0.307", "F -2.404 -4.024 -0.174", "F -0.447 -2.177 -1.082", "F -3.268 -1.905 -2.028", "F -3.899 -1.818 0.869", "O 1.100 -0.674 1.751", "O -1.208 -1.667 1.569", "O -2.182 0.183 -0.517", "H -1.467 0.761 -0.086", "H 4.104 1.450 0.791", "H -0.525 2.396 1.017", "H 1.235 2.478 -2.063", "H 1.933 3.417 -0.912", "H 1.756 -1.310 2.073", "H 2.848 2.372 -1.782", "H 0.993 -1.159 -1.287", "H -1.696 -1.421 2.370", "H -0.244 -1.280 1.655", "H -2.446 0.616 -1.343"]}, "run_times": ["search by a learned potential (OrbMol-v2) plus a model of solvation (24 atoms): 655 s on 32 vCPUs (Intel Xeon).", "convergence of saddles, with the descents to their ends, by B3LYP-D4 in C-PCM water, in PySCF, 3 runs (24 atoms): 739 to 902 s each on 8 vCPUs (AMD EPYC).", "relaxation of the lowest candidates by B3LYP-D4 in C-PCM water, in PySCF, 5 runs (13 to 24 atoms): 342 to 781 s each on 8 vCPUs (AMD EPYC, Intel Xeon).", "search by a learned potential (OrbMol-v2) plus a model of solvation, 7 runs (10 to 24 atoms): 28 to 2,160 s each on 16 vCPUs (AMD EPYC, Intel Xeon).", "vibrations by B3LYP-D4 in C-PCM water, in PySCF, 8 runs (13 to 24 atoms): 264 to 1,255 s each on 16 vCPUs (AMD EPYC, Intel Xeon).", "def2-TZVPD single points in PySCF, in four functionals in SMD water, and in ωB97M-V also in C-PCM and a vacuum, 7 runs (24 atoms): 602 to 824 s each on 8 vCPUs (AMD EPYC, Intel Xeon).", "relaxation of the lowest candidates by B3LYP-D4 in C-PCM water, in PySCF, 8 runs (2 to 11 atoms): 12 to 117 s each on 4 vCPUs (AMD EPYC, Intel Xeon).", "vibrations by B3LYP-D4 in C-PCM water, in PySCF, 5 runs (2 to 11 atoms): 7 to 144 s each on 4 vCPUs (AMD EPYC, Intel Xeon).", "def2-TZVPD single points in PySCF, in four functionals in SMD water, and in ωB97M-V also in C-PCM and a vacuum, 6 runs (2 to 13 atoms): 11 to 357 s each on 4 vCPUs (AMD EPYC, Intel Xeon).", "search by a learned potential (OrbMol-v2) plus a model of solvation, 3 runs (2 to 10 atoms): 11 to 226 s each on 4 vCPUs (AMD EPYC)."]}